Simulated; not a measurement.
{"formula": "Sr4MgTi3O12", "space_group": "Im-3m", "property": "band gap", "method": {"name": "HSE06, without phonons or spin–orbit coupling", "program": "dft", "known_error": "In our tests HSE06 and r²SCAN disagreed on which magnets are half-metals, as on Co₂MnSi and Co₂FeSi, and we have no test of one spin's gap against measurement."}, "notes": ["HSE06 exaggerates a metal's splitting of the spins, and can make a half-metal of one that really has no such gap, or no moments.", "The calculation keeps the crystal's symmetry, so it could miss a gap that needs orbitals or charges to order, or atoms to pair.", "The remaining notes are on the crystal's structure and ground state.", "r²SCAN can give a metal moments that are too large, or that the real one lacks, and can choose the wrong order."], "caution": "The crystal's structure or ground state is in some doubt; see the notes after the results.", "values": {"band_gap_eV": 0.0, "gap_of_one_spin_eV": 4.6, "sizes_of_the_largest_moments_within_atomic_spheres_μB": {"O": 0.2}}, "structure": {"cell": {"a": 7.869}, "sites": [["Sr", "8c", 0.25, 0.25, 0.25], ["Mg", "2a", 0, 0, 0], ["Ti", "6b", 0, 0.5, 0.5], ["O", "12d", 0.25, 0, 0.5], ["O", "12e", 0.2584, 0, 0]], "relaxed_in": "r²SCAN", "starting_structure": "a calculated one from the Alexandria database"}, "ground_state": {"method": "r²SCAN", "program": "dft", "energy_above_hull_meV_per_atom": 81, "band_gap_eV": 0.0, "magnetic_order": "ferromagnetic", "kind_of_order_is_decided_in_this_method": false}, "notes_on_the_results": {"notes": ["It is a half-metal in HSE06: the majority spin has a gap of 4.60 eV, with the Fermi level about 0.4 eV above the gap's lower edge.", "In r²SCAN it is a half-metal too.", "The remaining notes are on the crystal's structure and ground state.", "The magnetic order is undecided, since a rougher run with opposed spins, which are slight within the atomic spheres, ended near or below parallel spins and wasn't followed up.", "The ground state's Fermi level lies about 0.4 eV below a gap of about 2.8 eV, with 2 holes between them for every 20 atoms. The crystal's carriers and moments are those of holes in its anions' p bands. A functional without exact exchange spreads such holes too far, and so can a hybrid on the same symmetric structure. A real crystal would probably trap them, on single anions or in bonds between two, and not be a magnetic metal."]}, "run_times": {"this_property": ["HSE06 single point with band energies (20 atoms, 4×4×4 k-mesh, bands at 3 k-points, spin-polarised): 43 s on 16 vCPUs (AMD EPYC).", "PBEsol+U single point (20 atoms, 3×3×3 k-mesh, spin-polarised): 11 s on 4 vCPUs (Intel Xeon).", "HSE06 single point (20 atoms, 4×4×4 k-mesh, spin-polarised): 25 s on 16 vCPUs (AMD EPYC).", "Together these used 19 vCPU-minutes."]}}